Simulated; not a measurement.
{"formula": "ZrNI", "space_group": "Pmmn", "property": "large polarons", "method": {"name": "r²SCAN+rVV10, by Fröhlich's model and Feynman's solution of it, from the band masses, the Born charges and the vibrations at Γ, with the response to a field in r²SCAN", "program": "dft", "known_error": "In our tests on six simple semiconductors and halides, the electrons' coupling lay within 20% of the value that follows from measurements in five (listed by Devreese, arXiv:cond-mat/0004497) and was half of it in CuCl (whose measured phonon we took from memory), and holes, edges of d or f bands and compounds of Pb, Bi or Po weren't tested."}, "notes": ["Spin–orbit coupling is left out. Where an edge is made of the levels of I, other than s levels, it can change that carrier's mass severalfold, and the other values change with the mass.", "Masses are in electron masses, at the polar phonons' energy from each band edge, and α is the Fröhlich coupling. The model leaves out short-range forces, which can trap a carrier whatever its α.", "The remaining notes are on the crystal's structure and ground state.", "The gap in r²SCAN+rVV10 is typically 20 to 30% too narrow, by our tests.", "With spin–orbit coupling a gap in r²SCAN+rVV10 is usually too narrow, so it needn't be nearer the real one than the gap without."], "values": {"electron_frohlich_coupling": 1.19, "electron_polaron_binding_meV": 67, "electron_polaron_mass_m_e": 0.71, "hole_frohlich_coupling": 1.12, "hole_polaron_binding_meV": 67, "hole_polaron_mass_m_e": 0.56, "mean_longitudinal_polar_phonon_meV": 58}, "structure": {"origin_choice": 2, "cell": {"a": 3.746, "b": 4.1, "c": 9.475}, "sites": [["Zr", "2a", 0.25, 0.25, 0.0902], ["N", "2b", 0.25, 0.75, 0.0246], ["I", "2b", 0.25, 0.75, 0.6668]], "relaxed_in": "r²SCAN+rVV10", "starting_structure": "a calculated one from the Materials Project"}, "ground_state": {"method": "r²SCAN+rVV10", "program": "dft", "energy_above_hull_meV_per_atom": 0, "magnetic_order": "none"}, "notes_on_the_results": {"notes": ["ε∞ is 5.96 and ε₀ is 15.6, and 1/ε∞ − 1/ε₀, as a mean over directions, is 0.0967. The longitudinal polar modes that screen most lie between 14 and 81 meV. One mean stands for them only roughly.", "Electrons, at Γ: the conductivity mass is 0.50, and α uses ⟨√m⟩² = 0.67. Summed over the polar modes, α is 1.19, and with a mean phonon of 56 meV the length √(ħ/2mω) is 10.1 Å. The polaron is bound by 66.9 meV, and its mass is 0.71. With the band's anisotropy, the coupling is taken to add to the polaron's mass as α = 1.85 would in a round band. By direction and band, the masses run from about 0.29 to 16 or more, so one mass stands for them only roughly.", "Holes, at Γ: the conductivity mass is 0.42, and α uses ⟨√m⟩² = 0.56. Summed over the polar modes, α is 1.12, and with a mean phonon of 59 meV the length √(ħ/2mω) is 10.7 Å. The polaron is bound by 67.3 meV, and its mass is 0.56. With the band's anisotropy, the coupling is taken to add to the polaron's mass as α = 1.60 would in a round band. By direction and band, the masses run from about 0.18 to 1.4 or more, so one mass stands for them only roughly."]}, "run_times": {"this_property": ["r²SCAN+rVV10 finite-difference Γ-point phonons with their ground state (6 atoms, 100 k-points): 23 s on 16 vCPUs (AMD EPYC).", "r²SCAN DFPT permittivity and Born charges with their ground state (6 atoms, 100 k-points, further k-points of its own for the field's response): 67 s on 4 vCPUs (AMD EPYC).", "r²SCAN+rVV10 single point with band energies, 2 runs (6 atoms, 60 k-points): 6 s (bands at 14 k-points) and 10 s (bands at 56 k-points) on 4 vCPUs (AMD EPYC).", "Together these used 12 vCPU-minutes."]}}